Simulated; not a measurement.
{"formula": "Cs3Rb2TlBr6", "space_group": "C2/m", "property": "electric field gradients and quadrupole couplings", "method": {"name": "r²SCAN+rVV10", "program": "dft", "known_error": "In our tests on 74 crystals, 83 quadrupole couplings of various elements lay typically 10% from the measured ones, and within 25% four times in five, though small ones can be far off."}, "notes": ["The gradients are for atoms at rest. Vzz is the tensor's principal value of largest size. A coupling is the size of eQVzz/h, for the isotope's tabulated quadrupole moment Q (Stone, IAEA, INDC(NDS)-0833, 2021). A site's number counts its element's sites in the structure's order.", "Spin–orbit coupling is left out, which can move the gradients at and beside Tl. In our tests it moved some heavy elements' by next to nothing, and Bi's in Bi₂Se₃ by over half.", "We haven't compared a gradient at Tl with measurement, so the known error doesn't cover it.", "The remaining notes are on the crystal's structure and ground state.", "Without spin–orbit coupling, the gap in r²SCAN+rVV10 of a halide of Tl or Pb is typically about 10% too narrow.", "With spin–orbit coupling a gap in r²SCAN+rVV10 is usually too narrow, so it needn't be nearer the real one than the gap without."], "structure": {"cell": {"a": 21.561, "b": 4.93, "c": 9.902, "beta": 103.66}, "sites": [["Cs", "2a", 0, 0, 0], ["Cs", "4i", 0.3333, 0, 0.6643], ["Rb", "4i", 0.3343, 0, 0.1673], ["Tl", "2c", 0, 0, 0.5], ["Br", "4i", 0.1606, 0, 0.5919], ["Br", "4i", 0.1704, 0, 0.0757], ["Br", "4i", 0.497, 0, 0.2648]], "relaxed_in": "r²SCAN+rVV10", "starting_structure": "a calculated one from the Alexandria database"}, "values": {"sites": {"Cs1": {"Vzz_1e21_V_per_m2": -2.58, "asymmetry": 0.79, "isotope": "133Cs", "quadrupole_coupling_size_MHz": 0.214, "highest_NQR_line_MHz": 0.043}, "Cs2": {"Vzz_1e21_V_per_m2": -2.94, "asymmetry": 0.39, "isotope": "133Cs", "quadrupole_coupling_size_MHz": 0.244, "highest_NQR_line_MHz": 0.052}, "Rb": {"Vzz_1e21_V_per_m2": 1.2, "asymmetry": 0.19, "isotope": "87Rb", "quadrupole_coupling_size_MHz": 3.88, "highest_NQR_line_MHz": 1.95}, "Tl": {"Vzz_1e21_V_per_m2": 1.89, "asymmetry": 0.14}, "Br1": {"Vzz_1e21_V_per_m2": 3.12, "asymmetry": 0.04, "Vzz_axis": "along its bonds to Cs and Tl", "isotope": "79Br", "quadrupole_coupling_size_MHz": 23.3, "highest_NQR_line_MHz": 11.6}, "Br2": {"Vzz_1e21_V_per_m2": -0.172, "asymmetry": 0.76, "Vzz_axis": "at 52° to its shortest bond (to Rb)", "isotope": "79Br", "quadrupole_coupling_size_MHz": 1.28, "highest_NQR_line_MHz": 0.7}, "Br3": {"Vzz_1e21_V_per_m2": -3.09, "asymmetry": 0.12, "Vzz_axis": "along its bonds to Cs and Rb", "isotope": "79Br", "quadrupole_coupling_size_MHz": 23.0, "highest_NQR_line_MHz": 11.5}}}, "ground_state": {"method": "r²SCAN+rVV10", "program": "dft", "energy_above_hull_meV_per_atom": 33, "magnetic_order": "none"}, "notes_on_the_results": {"notes": ["By Löwdin's projections, Br1's p orbital along the axis of Vzz holds 1.81 electrons, and the two across it 1.87 each on average; Br2's p orbital along the axis of Vzz holds 1.87 electrons, and the two across it 1.87 each on average; Br3's p orbital along the axis of Vzz holds 1.86 electrons, and the two across it 1.81 each on average. These counts move charge from anions to cations, so they compare only between sites with like neighbours, and to about 0.03 electron. In our tests an imbalance of under 0.2 electron followed the gradient poorly."]}, "run_times": {"this_property": ["r²SCAN+rVV10 single point with electric field gradients (12 atoms, 96 k-points): 9 s on 16 vCPUs (Intel Xeon).", "r²SCAN+rVV10 single point (12 atoms, 96 k-points): 19 s on 16 vCPUs (Intel Xeon).", "Together these used 7.5 vCPU-minutes."]}}